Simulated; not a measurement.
{"reaction": "PdCl2 → PdCl + Cl", "what": "Loss of Cl from palladium dichloride as a radical, in the gas", "about": "Each species is calculated as one uncharged molecule in vacuum, in its lowest form found, whatever its form in a real solid, liquid or vapour. Molecules are chosen to fill series, and some have never been made.", "series": ["Loss of Cl from MCl2 as a radical, in the gas", "Loss of X from PdX2 as a radical, in the gas"], "method": {"program": "The DFT code, in Gaussian basis sets, with all electrons and scalar relativity (X2C).", "structures": "Shapes, conformers and spins were searched with the learned potential OrbMol-v2. The lowest few of each spin were then relaxed in PBE0-D3(BJ), which also gave the harmonic vibrations. That used x2c-TZVPPall on C and H, and the energies' basis on other atoms.", "energies": "Single points on those structures, each with a search for lower electronic states, in x2c-TZVPPall (quadruple zeta from K on) with added diffuse functions, and with no counterpoise correction. Open shells are unrestricted, and so is a singlet where that lowers it. Each species has the spin that is lowest in ωB97M-V, which is the main method. ωB97M(2) is a double hybrid. Its second-order term can fail badly for a partly filled d shell, above all in the first row.", "CCSD(T)": "On restricted Hartree–Fock orbitals, in x2c-TZVPPall, plus MP2's change on going to x2c-QZVPPall with added diffuse functions. Hf to Hg instead have cc-pwCVTZ-PP and cc-pwCVQZ-PP, with core potentials. The valence is correlated, with any shells just under it, and the rest is frozen. It isn't extrapolated to a complete basis.", "thermal_terms": "An ideal gas at 1 bar, of rigid rotors with PBE0-D3(BJ)'s unscaled harmonic vibrations. The entropy of modes under about 100 cm⁻¹ is damped by Grimme's formula. Only one conformer counts, so entropies and free energies of floppy molecules are rough. All the methods share these terms, and the spin–orbit shift.", "charges_and_bond_orders": "Intrinsic charges and spin populations come from the DFT code's own form of intrinsic atomic orbitals, and bond orders are Wiberg–Mayer indices in similar orbitals.", "spin_orbit_coupling": "Its shift is that of self-consistent two-component PBE0, in a triple-zeta basis with spin–orbit core potentials on heavy atoms. A light degenerate radical has its first-order lowering instead, and a free F, Cl or Br atom has its hydride's shift plus that lowering (an atom's from the DFT code's built-in PBE atom)."}, "check_against_measurements": "This reaction counts as unchecked, as the check had too few cases like it. On 30 measured transition metals' bond enthalpies (nearly all to F, Cl or methyl, and none of them to Zr or Hf), ωB97M-V is off by a mean of 18 kJ/mol (4.8%), and passes the marks that were set beforehand.", "check_of_the_search": "Of 139 random reactions that were searched again, with 2.5 times the effort and other random starts, 0 of 263 species and 2 of 32 saddles came out over 4 kJ/mol lower. The largest fall in a barrier was 41 kJ/mol (13%). The reaction enthalpies moved by a mean of 0.1 kJ/mol (0.04%). That leaves out 1 whose repeat hadn't ended.", "doubts": ["Some of these results are doubtful; see the notes after them."], "products_less_reactants": {"enthalpy_at_298_K_kJ_per_mol": {"ωB97M-V": 198.7, "PBE0-D3(BJ)": 226.5, "r²SCAN-D4": 266.1, "ωB97M(2)": 208.1, "CCSD(T)": 203.8}, "agreement": "The 5 values agree on its sign. They span 67 kJ/mol, or 34% of ωB97M-V's.", "its_parts_kJ_per_mol": {"ωB97M-V electronic energy": 202.7, "spin–orbit shift": -1.6, "PBE0-D3(BJ) zero-point energy": -3.4, "heating to 298 K": 1.0}, "PBE0-D3(BJ)_entropy_at_298_K_J_per_mol_K": 126, "ωB97M-V_Gibbs_energy_at_1_bar_kJ_per_mol": {"298 K": 161, "500 K": 134, "700 K": 108}, "D3(BJ)_dispersion's_part_of_PBE0's_value_kJ_per_mol": 3.5}, "the_broken_bond_in_PBE0-D3(BJ)": {"ligand": "Cl", "distances_Å": {"Pd–Cl": 2.206}, "bond_order": 0.74, "relaxed_force_constant_N_per_m": 236, "ligand's_intrinsic_charge_e": -0.41, "ligand's_Bader_charge_e": -0.4, "electronic_energy_to_part_the_unrelaxed_fragments_kJ_per_mol": 231, "their_relaxation_afterwards_kJ_per_mol": {"the rest": 0, "the ligand": 0}}, "ceilings_on_the_rate": {"method": "A rough ceiling, as no path was searched: the equilibrium constant, times the rate at which the two products would rejoin if every collision of hard spheres 5 Å across did so, and at most kT/h. A barrier to rejoining, a change of spin or the need to line up makes the real rate lower, perhaps by powers of ten. It's the forward rate alone, in the high-pressure limit, so a small molecule at a reactor's pressure can be far slower, and a surface far faster. The rates aren't checked against measurements, and an error of 10 kJ/mol changes one 8-fold at 300 °C. The methods share their entropies, whose error can be tenfold too, and isn't in the spread.", "200 °C": {"log10_of_the_rate_per_s": {"ωB97M-V": -5.4, "PBE0-D3(BJ)": -8.5, "r²SCAN-D4": -12.8, "ωB97M(2)": -6.4, "CCSD(T)": -6.0}, "spread_across_methods_in_powers_of_ten": 7.4, "in_ωB97M-V": {"set_by": "the products' parting", "ΔH_kJ_per_mol": 198, "log10_of_the_prefactor_of_exp(−ΔH/RT)_per_s": 16.4}}, "300 °C": {"log10_of_the_rate_per_s": {"ωB97M-V": -1.6, "PBE0-D3(BJ)": -4.1, "r²SCAN-D4": -7.7, "ωB97M(2)": -2.4, "CCSD(T)": -2.0}, "spread_across_methods_in_powers_of_ten": 6.1, "in_ωB97M-V": {"set_by": "the products' parting", "ΔH_kJ_per_mol": 197, "log10_of_the_prefactor_of_exp(−ΔH/RT)_per_s": 16.4}}, "400 °C": {"log10_of_the_rate_per_s": {"ωB97M-V": 1.1, "PBE0-D3(BJ)": -1.1, "r²SCAN-D4": -4.1, "ωB97M(2)": 0.4, "CCSD(T)": 0.7}, "spread_across_methods_in_powers_of_ten": 5.2, "in_ωB97M-V": {"set_by": "the products' parting", "ΔH_kJ_per_mol": 196, "log10_of_the_prefactor_of_exp(−ΔH/RT)_per_s": 16.3}}}, "species": [{"species": "PdCl2", "name": "palladium dichloride", "formula": "Cl2Pd", "spin": "triplet", "⟨S²⟩_in_ωB97M-V": 2.006, "spins_tried": ["singlet", "triplet"], "electronic_energies_of_other_low_spins_over_this_one_kJ_per_mol": {"broken-symmetry singlet (a mixture of spins, with ⟨S²⟩ = 1.01 in ωB97M-V)": {"ωB97M-V": 18.0, "PBE0-D3(BJ)": 13.6, "r²SCAN-D4": 15.1, "ωB97M(2)": 17.8}}, "starts_relaxed": {"by the learned potential": 18, "by DFT, until clearly higher": 6}, "in_PBE0-D3(BJ)": {"bonds_to_the_centre": [{"ligand": "Cl", "count": 2, "distances_Å": {"Pd–Cl": 2.206}, "bond_order": 0.74, "relaxed_force_constant_N_per_m": 236, "ligand's_intrinsic_charge_e": -0.41}], "angles_degrees": {"Cl–Pd–Cl": [180]}, "centre's_charge_e": {"intrinsic": 0.82, "Bader": 0.81}, "centre's_intrinsic_spin_population": 1.36, "dipole_moment_D": 0.0, "highest_filled_level_eV": -8.18, "orbital_gap_eV": 2.39, "zero_point_energy_kJ_per_mol": 5.6, "entropy_at_298_K_J_per_mol_K": 290, "strongest_harmonic_infrared_bands_[cm⁻¹,km/mol]": [[116, 5], [420, 94]], "atoms_Å": "Pd 0.000 0.000 0.000; Cl 2.064 -0.187 0.758; Cl -2.064 0.187 -0.758"}}, {"species": "PdCl", "name": "palladium monochloride", "formula": "ClPd", "spin": "doublet", "⟨S²⟩_in_ωB97M-V": 0.751, "spins_tried": ["doublet", "quartet"], "starts_relaxed": {"by the learned potential": 14, "by DFT, until clearly higher": 2}, "in_PBE0-D3(BJ)": {"bonds_to_the_centre": [{"ligand": "Cl", "count": 1, "distances_Å": {"Pd–Cl": 2.232}, "bond_order": 0.77, "relaxed_force_constant_N_per_m": 203, "ligand's_intrinsic_charge_e": -0.51}], "centre's_charge_e": {"intrinsic": 0.51, "Bader": 0.5}, "centre's_intrinsic_spin_population": 0.85, "dipole_moment_D": 4.81, "highest_filled_level_eV": -7.28, "orbital_gap_eV": 3.23, "zero_point_energy_kJ_per_mol": 2.2, "entropy_at_298_K_J_per_mol_K": 251, "strongest_harmonic_infrared_bands_[cm⁻¹,km/mol]": [[360, 22]], "atoms_Å": "Pd 0.000 0.000 0.000; Cl -1.843 0.594 1.110"}}, {"species": "Cl", "name": "chlorine atom", "formula": "Cl", "smiles": "[Cl]", "spin": "doublet", "⟨S²⟩_in_ωB97M-V": 0.752}], "notes_on_the_results": {"doubts": ["PdCl2 has a degenerate ground state, whose spin–orbit lowering (about 7 kJ/mol to first order) is treated only roughly, and may be missed in part or wholly. Every method shares that error.", "CCSD(T) is unsure for PdCl2, whose T1 diagnostic is 0.049.", "The DFT code warned of PdCl2 in r²SCAN-D4 (unstable start), so that method's value is less sure."]}, "run_times": ["search over shapes, conformers and spins, with the learned potential OrbMol-v2, 2 runs (2 to 3 atoms): 17 to 21 s each on 4 vCPUs (AMD EPYC).", "PBE0-D3(BJ) relaxations and vibrations, in the DFT code, 3 runs (1 to 3 atoms): 5 to 842 s each on 4 vCPUs (AMD EPYC, Intel Xeon).", "single points in four functionals, with PBE0's charges and bond orders, in the DFT code, 4 runs (1 to 3 atoms): 7 to 225 s each on 4 vCPUs (AMD EPYC, Intel Xeon).", "PBE0 single points without and with spin–orbit coupling, in the DFT code, 3 runs (2 to 3 atoms): 3 to 42 s each on 4 vCPUs (AMD EPYC).", "CCSD(T) in a triple-zeta basis, and MP2 in a quadruple-zeta one, in the DFT code (3 atoms): 169 s on 8 vCPUs (AMD EPYC).", "CCSD(T) in a triple-zeta basis, and MP2 in a quadruple-zeta one, in the DFT code, 2 runs (1 to 2 atoms): 4 to 47 s each on 4 vCPUs (AMD EPYC).", "PBE0-D3(BJ) single points of the two unrelaxed fragments, in the DFT code (2 atoms): 11 s on 4 vCPUs (AMD EPYC)."]}